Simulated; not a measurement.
{"formula": "K3Ho(PO4)2", "space_group": "P2_1/m", "property": "elastic stiffness", "method": {"name": "r²SCAN, from the stresses under strains of about 1% with the atoms relaxed, at 0 K", "program": "our DFT code", "known_error": "In our tests of r²SCAN on semiconductors and insulators without moments, the bulk modulus was typically 6% from the measured one (167 crystals), and the shear modulus 4%, mostly too high (57)."}, "notes": ["The constants are the independent ones, in Voigt's notation, with x along a and y in the plane of a and b.", "The first three moduli are a polycrystal's, as Hill's means of Reuss's and Voigt's bounds, and they give the sound speeds and the Debye temperature. The hydrostatic bulk modulus is a single crystal's, in the limit of zero pressure. The minimum conductivity is Cahill's estimate of what vibrations alone would carry in the same solid fully disordered, at high temperature, and isn't the crystal's.", "An elastically stable crystal can still have unstable vibrations.", "With 4f held in the core, any softening from those electrons' order or their response to a strain is left out. In our tests on 19 such crystals of trivalent lanthanides, eight of them elements, the bulk modulus was typically 4% from the measured one.", "The remaining notes are on the crystal's structure and ground state.", "Ho is calculated as trivalent, with its 4f electrons held in the core, so their moment and levels are left out. Its PAW file is pslibrary's, regenerated with an added f projector that was set by agreement with VASP.", "The gap in r²SCAN is usually too narrow, but the 4f levels that are left out, above all Pr's and Tb's, can really lie inside a wide gap, and make the real one narrower still."], "structure": {"cell": {"a": 7.363, "b": 5.608, "c": 9.327, "beta": 90.79}, "sites": [["K", "2e", 0.0041, 0.25, 0.1909], ["K", "2e", 0.2975, 0.25, 0.9192], ["K", "2e", 0.8652, 0.25, 0.5884], ["Ho", "2e", 0.5066, 0.25, 0.2888], ["P", "2e", 0.316, 0.25, 0.5729], ["P", "2e", 0.728, 0.25, 0.9096], ["O", "2e", 0.2171, 0.25, 0.4253], ["O", "2e", 0.5193, 0.25, 0.5391], ["O", "2e", 0.6697, 0.25, 0.0682], ["O", "2e", 0.9344, 0.25, 0.8971], ["O", "4f", 0.2646, 0.0257, 0.66], ["O", "4f", 0.3505, 0.5256, 0.166]], "relaxed_in": "r²SCAN", "starting_structure": "a calculated one from the Materials Project"}, "values": {"bulk_modulus_GPa": 62.2, "shear_modulus_GPa": 36.0, "young_modulus_GPa": 90.5, "poisson_ratio": 0.26, "elastically_stable": true, "elastic_constants_GPa": {"C11": 95.2, "C12": 22.9, "C13": 33.3, "C22": 128, "C23": 43.9, "C33": 157, "C44": 33.7, "C55": 33.9, "C66": 25.0, "C15": 2.4, "C25": 4.3, "C35": 5.5, "C46": 0.9}, "density_g_per_cm3": 4.07, "hydrostatic_bulk_modulus_GPa": 60.0, "bulk_modulus_bounds_GPa": [60.0, 64.5], "shear_modulus_bounds_GPa": [34.8, 37.2], "universal_anisotropy_index": 0.43, "bulk_over_shear_modulus": 1.73, "young_moduli_along_x_y_z_GPa": [86.5, 114, 134], "linear_compressibilities_along_x_y_z_per_TPa": [8.15, 5.3, 3.22], "longitudinal_sound_speed_km_per_s": 5.2, "transverse_sound_speed_km_per_s": 2.97, "mean_sound_speed_km_per_s": 3.3, "debye_temperature_K": 410, "minimum_lattice_thermal_conductivity_W_per_m_K": 1.1}, "ground_state": {"method": "r²SCAN", "program": "our DFT code", "energy_above_hull_meV_per_atom": 0, "magnetic_order_without_4f_moments": "none"}, "run_times": {"this_property": ["Our DFT code, r²SCAN relaxation in a fixed cell for the elastic constants, 9 runs (28 atoms, 48 k-points): from 17 s (4 steps) to 32 s (6 steps) on 16 vCPUs (AMD EPYC), summing to 3.9 min."]}}